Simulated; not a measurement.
{"series": "Co(CH3C(O)CHC(CH2)O)(acac)* (acac is acetylacetonate, C5H7O2), on the clean faces of conductors", "what_changes": "the face", "about": "These values are gathered from the members' own records, and the series may have further members that aren't given here. A pair of members is compared in the methods that have both. The methods disagree on it if two put it in opposite orders, each by more than any stated margin, and it's otherwise too close to tell if one is within that margin. Signs are counted likewise. A percentage is null where the mean size is within the margin. Agreement between methods doesn't show that they're right.", "quantities": [{"quantity": "the energy of Co(solid) + 10 CH4(g) + 4 H2O(g) → Co(CH3C(O)CHC(CH2)O)(acac)* + 17.5 H2(g), in eV", "methods_and_checks": ["Plane-wave PAW DFT. rev-vdW-DF2 made the structures and vibrations, from starts that learned potentials proposed, and r²SCAN+rVV10, optB88-vdW and RPBE are single points on those structures. optB88-vdW is close kin to rev-vdW-DF2, so their agreement shows little, and RPBE has no dispersion, so it binds large fragments too weakly. A star marks what is adsorbed. Each fragment is alone in its cell on a clean face, where a film that grows is crowded and rough. Energies are electronic, with no zero-point energy unless they say so. Against 9 binding energies of H, O and small molecules on Ru, Rh and Ir, derived from measurements, the mean absolute error was 0.33 eV (29% of the mean size) in rev-vdW-DF2, 0.49 (43%) in r²SCAN+rVV10, 0.33 (29%) in optB88-vdW and 0.29 (25%) in RPBE. In rev-vdW-DF2, all of them were too strong. RPBE's error is mostly that of NH₃ and two alkanes, which it binds too weakly or not at all. In rev-vdW-DF2, 7 differences between them of over 0.2 eV (0.61 on average) were 25% off, and 100% had the right sign. So rev-vdW-DF2 missed our pass mark (0.2 eV and 25%, with differences under 50% off and 85% right in sign). Trends between faces are barely tested. No measured case had a halogen, a precursor or a large ligand, or was on Mo or a compound. In all 26 whole reactions that were checked against tabulated enthalpies (of metal halides, carbonyls and RuO₄), all four methods put the way from the gaseous precursor to the film too far uphill, by a mean 1.6 to 1.9 eV a molecule (47% to 57% of the mean size). Their spread doesn't show this error, and how it's shared among the steps is unknown."], "members": [{"member": "Co(0001)", "note": "It changes the cell's moment by -1.7 μB in rev-vdW-DF2, but by +1.0 in r²SCAN+rVV10, so their magnetic states may differ.", "rev-vdW-DF2": 8.98, "r²SCAN+rVV10": 10.02, "optB88-vdW": 8.65, "RPBE": 14.6}, {"member": "CoAl(110)", "note": "It had the program's warning on its electronic state: unconfirmed nonmagnetic state.", "rev-vdW-DF2": 8.73, "r²SCAN+rVV10": 9.68, "optB88-vdW": 8.29, "RPBE": 13.26}, {"member": "CoSi(100)", "rev-vdW-DF2": 8.85, "r²SCAN+rVV10": 9.92, "optB88-vdW": 8.34, "RPBE": 13.32}, {"member": "CoSi₂(111)", "rev-vdW-DF2": 9.33, "r²SCAN+rVV10": 10.5, "optB88-vdW": 8.89, "RPBE": 13.45}], "agreement": {"margin": 0.05, "all methods but RPBE": {"on_each_member's_sign": {"agree": 4, "disagree": 0}, "on_each_pair's_order": {"agree": 5, "disagree": 0, "too_close_to_tell": 1}}, "all methods": {"on_each_member's_sign": {"agree": 4, "disagree": 0}, "on_each_pair's_order": {"agree": 4, "disagree": 1, "too_close_to_tell": 1}}, "r²SCAN+rVV10 against rev-vdW-DF2": {"on_each_member's_sign": {"agree": 4, "disagree": 0}, "on_each_pair's_order": {"agree": 6, "disagree": 0}, "mean_difference": 1.06, "mean_absolute_difference_as_percent_of_the_mean_size": 11.8, "mean_absolute_difference_in_changes_between_members_as_percent_of_their_mean_size": 35.8}, "optB88-vdW against rev-vdW-DF2": {"on_each_member's_sign": {"agree": 4, "disagree": 0}, "on_each_pair's_order": {"agree": 5, "disagree": 0, "too_close_to_tell": 1}, "mean_difference": -0.43, "mean_absolute_difference_as_percent_of_the_mean_size": 4.8, "mean_absolute_difference_in_changes_between_members_as_percent_of_their_mean_size": 28.0}, "RPBE against rev-vdW-DF2": {"on_each_member's_sign": {"agree": 4, "disagree": 0}, "on_each_pair's_order": {"agree": 5, "disagree": 1}, "mean_difference": 4.68, "mean_absolute_difference_as_percent_of_the_mean_size": 52.2, "mean_absolute_difference_in_changes_between_members_as_percent_of_their_mean_size": 236.3}}}]}